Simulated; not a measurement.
{"formula": "Ag2BiGeSe4", "space_group": "Pmn2_1", "property": "electric field gradients and quadrupole couplings", "method": {"name": "r²SCAN+rVV10", "program": "dft", "known_error": "In our tests on 74 crystals, 83 quadrupole couplings of various elements lay typically 10% from the measured ones, and within 25% four times in five, though small ones can be far off."}, "notes": ["The gradients are for atoms at rest. Vzz is the tensor's principal value of largest size. A coupling is the size of eQVzz/h, for the isotope's tabulated quadrupole moment Q (Stone, IAEA, INDC(NDS)-0833, 2021, and for Bi arXiv:2503.19488). A site's number counts its element's sites in the structure's order. The gradients are calculated with harder PAW data than usual, which can change the gradients at elements other than Bi by about a tenth.", "Spin–orbit coupling is left out, which can move the gradients at and beside Bi. In our tests it moved some heavy elements' by next to nothing, and Bi's in Bi₂Se₃ by over half."], "caution": "Some of these results are doubtful; see the notes after them.", "structure": {"cell": {"a": 9.529, "b": 6.471, "c": 6.599}, "sites": [["Ag", "4b", 0.2408, 0.1015, 0], ["Bi", "2a", 0, 0.6732, -0.0491], ["Ge", "2a", 0, 0.3809, 0.4549], ["Se", "2a", 0, 0.2743, 0.1029], ["Se", "2a", 0, 0.7491, 0.4614], ["Se", "4b", 0.2157, 0.2779, 0.6131]], "relaxed_in": "r²SCAN+rVV10", "starting_structure": "a calculated one from the Alexandria database"}, "values": {"sites": {"Ag": {"Vzz_1e21_V_per_m2": 10.0, "asymmetry": 0.36}, "Bi": {"Vzz_1e21_V_per_m2": -74.7, "asymmetry": 0.21, "Vzz_axis": "at 83° to its shortest bond (to Se)", "isotope": "209Bi", "quadrupole_coupling_size_MHz": 762, "highest_NQR_line_MHz": 127}, "Ge": {"Vzz_1e21_V_per_m2": 2.26, "asymmetry": 0.07, "isotope": "73Ge", "quadrupole_coupling_size_MHz": 10.7, "highest_NQR_line_MHz": 1.78}, "Se1": {"Vzz_1e21_V_per_m2": -21.1, "asymmetry": 0.63}, "Se2": {"Vzz_1e21_V_per_m2": 20.6, "asymmetry": 0.33}, "Se3": {"Vzz_1e21_V_per_m2": 29.1, "asymmetry": 0.3}}}, "ground_state": {"method": "r²SCAN+rVV10", "program": "dft", "energy_above_hull_meV_per_atom": 123, "magnetic_order": "none"}, "notes_on_the_results": {"notes": ["By Löwdin's projections, Bi's p orbital along the axis of Vzz holds 1.07 electrons, and the two across it 0.76 each on average. These counts move charge from anions to cations, so they compare only between sites with like neighbours, and to about 0.03 electron. In our tests such counts followed large changes of a gradient, but not always those of about 10%.", "At Ag, Ge, Se1, Se2 and Se3, a coarser mesh of k-points may change the gradient by up to a quarter, or by 0.04 × 10²¹ V/m² where it is small.", "The remaining notes are on the crystal's structure and ground state.", "The crystal's relaxation moved far from the starting structure.", "Started from a learned potential's guess instead, DFT relaxes the crystal into another form, with space group Pmn2_1 and 25.42 Å³ per atom, which is 17 meV per atom lower, and which the energy above the hull doesn't count."]}, "run_times": {"this_property": ["r²SCAN+rVV10 single point with electric field gradients, 2 runs (16 atoms, 800 eV cutoff): 78 s (216 k-points) and 2.4 min (490 k-points) on 16 vCPUs (AMD EPYC).", "r²SCAN+rVV10 single point (16 atoms, 216 k-points): 47 s on 16 vCPUs (AMD EPYC).", "Together these used 71 vCPU-minutes."]}}